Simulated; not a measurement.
{"formula": "Zr5Ge3", "space_group": "P6_3/mcm", "property": "Bader charges", "method": {"name": "r²SCAN, with Bader's analysis of the density", "program": "our DFT code", "known_error": "In our tests on over 100 crystals, our DFT code's and VASP's mean charges of an element differed by 0.01 e in the median, and by about 0.3 e at most, in perchlorates, where our DFT code's match a calculation with all the electrons."}, "notes": ["Sites are numbered by element in the order of the structure's list, and are given only where an element's atoms differ by 0.05 e or more.", "A Bader charge is not an oxidation state: in a salt it's usually smaller, and in an alloy it also counts how the atoms share the space.", "Our own script averages the atoms' charges, and gives any maximum of the density on a bond between two like atoms of a non-metal or metalloid to those atoms.", "Electrons between the atoms, as in an electride, count as an atom's unless the density has a maximum there."], "structure": {"cell": {"a": 8.085, "c": 5.613}, "sites": [["Zr", "4d", "1/3", "2/3", 0], ["Zr", "6g", 0.2541, 0, 0.25], ["Ge", "6g", 0.6126, 0, 0.25]], "relaxed_in": "r²SCAN", "starting_structure": "a calculated one from the Materials Project"}, "values": {"mean_charges_e": {"Zr": 1.13, "Ge": -1.89}, "charges_of_unlike_sites_e": {"Zr1": 1.08, "Zr2": 1.17}, "mean_basin_volumes_Å3": {"Zr": 17.0, "Ge": 24.7}}, "ground_state": {"method": "r²SCAN", "program": "our DFT code", "energy_above_hull_meV_per_atom": 0, "magnetic_order": "none"}, "run_times": {"this_property": ["Our DFT code, r²SCAN single point with Bader charges (16 atoms, 324 k-points): 43 s on 4 vCPUs (Intel Xeon)."]}}